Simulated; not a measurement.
{"formula": "Sc6In5Sn", "space_group": "Immm", "property": "Mössbauer parameters", "of": {"nucleus": "119Sn"}, "method": {"name": "r²SCAN", "program": "dft", "known_error": "In our tests its isomer shifts missed 27 measured ones by 0.12 mm/s on average, and its splittings were typically a quarter off, and too large for tin(II)."}, "notes": ["The parameters are for atoms at rest. Velocities are for the γ ray of 23.87 keV. The splitting has the sign of eQVzz, for the excited level's tabulated quadrupole moment Q of −132 mb (Stone, IAEA, INDC(NDS)-0833, 2021).", "The hyperfine field rests on the calculated magnetic order, leaves out its orbital and dipolar parts, and isn't given as a value. At Sb in Pd₂MnSb it was 15% too large (Phys. Rev. C 13, OSTI 7362589).", "The isomer shift is against CaSnO₃ or SnO₂, from the density at the nucleus by a straight line that is fitted to the measured shifts of 27 sites. How well it ranks similar crystals hasn't been tested.", "Spin–orbit coupling is left out, which can move the gradients at and beside In and Sn. In our tests it moved some heavy elements' by next to nothing, and Bi's in Bi₂Se₃ by over half.", "The gradients are those of the magnetic state, whose order, uneven filling of the orbitals or slight distortion can give a site a gradient or an asymmetry that the structure's symmetry forbids.", "The remaining notes are on the crystal's structure and ground state.", "r²SCAN can give a metal moments that are too large, or that the real one lacks, and can choose the wrong order."], "caution": "The crystal's structure or ground state is in some doubt; see the notes after the results.", "values": {"sites": {"Sn": {"isomer_shift_mm_per_s": 1.82, "quadrupole_splitting_mm_per_s": 1.32, "Vzz_1e21_V_per_m2": -15.9, "asymmetry": 0.04, "Vzz_axis": "along b", "contact_hyperfine_field_T": null}}}, "structure": {"cell": {"a": 4.513, "b": 8.752, "c": 13.543}, "sites": [["Sc", "4g", 0, 0.2535, 0], ["Sc", "8l", 0, 0.248, 0.3338], ["In", "2b", 0, 0.5, 0.5], ["In", "4i", 0, 0, 0.1647], ["In", "4j", 0.5, 0, 0.3279], ["Sn", "2c", 0.5, 0.5, 0]], "relaxed_in": "r²SCAN", "starting_structure": "a calculated one from the Alexandria database"}, "ground_state": {"method": "r²SCAN", "program": "dft", "energy_above_hull_meV_per_atom": 18, "magnetic_order": "antiferromagnetic", "kind_of_order_is_decided_in_this_method": false}, "notes_on_the_results": {"notes": ["At Sn the calculation gives a contact hyperfine field of zero.", "By Löwdin's projections, Sn's valence shell holds 1.37 s and 3.09 p electrons, of which the p orbital along the axis of Vzz holds 1.20 electrons, and the two across it 0.95 each on average. These counts move charge from anions to cations, so they compare only between sites with like neighbours, and to about 0.03 electron. In our tests such counts followed large changes of a gradient, but not always those of about 10%. In a few test crystals an s electron was worth about +3.6 mm/s of shift, and a p electron −0.4.", "The remaining notes are on the crystal's structure and ground state.", "The magnetic order is undecided, since the lowest states are too close to rank with confidence."]}, "run_times": {"this_property": ["r²SCAN single point with electric field gradients, 2 runs (24 atoms, spin-polarised): 39 s (162 k-points) and 84 s (336 k-points) on 16 vCPUs (AMD EPYC).", "r²SCAN single point (24 atoms, 200 k-points, spin-polarised): 71 s on 16 vCPUs (AMD EPYC).", "Together these used 52 vCPU-minutes."]}}